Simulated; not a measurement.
{"formula": "RbSn2(PO4)3", "space_group": "R-3", "property": "Seebeck coefficient against doping and temperature", "of": {"carriers": "holes"}, "method": {"name": "Boltzmann equation at a constant relaxation time, on HSE06's bands with spin–orbit coupling, as our own script fitted them to its levels and r²SCAN's", "program": "The DFT code and BoltzTraP2 26.3.1", "known_error": "In our only tests with gaps over 1 eV in r²SCAN, on three oxides and TiCoSb, whose gaps reach 2.2 eV, it fell short of all 14 measured coefficients, typically by a third. Our checks add no k-points between the lines that a note describes, so a value can occasionally be off by several times what they show, above all where many bands cross near an edge, as in a supercell."}, "notes": ["Each mass is that of one parabolic band with as many holes and the same conductivity or Seebeck coefficient.", "The values without an axis are for grains of all orientations side by side.", "While one sign of carrier conducts, the coefficient depends on how the relaxation time changes with energy, and not on its length. The second set of values has scattering in proportion to the density of states, which in doped crystals missed measurements by more, nearly always falling short, and sometimes had the wrong sign.", "Doping only moves the Fermi level in the static crystal's bands, which is crude at 10²¹ per cm³. Phonon drag and polarons are left out, and whether the crystal can be so doped or so heated isn't calculated.", "The remaining notes are on the crystal's structure and ground state.", "The gap in r²SCAN is typically 20 to 30% too narrow, by our tests."], "caution": "Some of these results are doubtful; see the notes after them.", "values": {"net_doping_per_cm3": [1e+18, 1e+19, 1e+20, 1e+21], "seebeck_coefficient_microvolt_per_K": {"300 K": [796, 598, 399, 197], "600 K": [841, 643, 444, 245], "900 K": [881, 682, 484, 286]}, "seebeck_coefficient_with_scattering_by_density_of_states_microvolt_per_K": {"300 K": [835, 636, 438, 239], "600 K": [858, 660, 461, 259], "900 K": [878, 679, 481, 280]}, "seebeck_coefficient_by_axis_microvolt_per_K": {"a": {"300 K": [790, 592, 393, 191], "600 K": [841, 642, 444, 246], "900 K": [881, 682, 484, 286]}, "c": {"300 K": [806, 607, 408, 206], "600 K": [841, 643, 444, 244], "900 K": [881, 682, 484, 286]}}, "conductivity_over_relaxation_time_1e18_per_ohm_m_s": {"300 K": [0.0014, 0.014, 0.14, 1.3], "600 K": [0.001, 0.01, 0.099, 0.95], "900 K": [0.00081, 0.0081, 0.081, 0.78]}, "conductivity_over_relaxation_time_by_axis_1e18_per_ohm_m_s": {"a": {"300 K": [0.0013, 0.013, 0.13, 1.2], "600 K": [0.0009, 0.009, 0.089, 0.85], "900 K": [0.00073, 0.0073, 0.073, 0.7]}, "c": {"300 K": [0.0017, 0.017, 0.17, 1.6], "600 K": [0.0012, 0.012, 0.12, 1.1], "900 K": [0.00098, 0.0098, 0.097, 0.94]}}, "fermi_level_below_the_valence_band_top_eV": {"300 K": [-0.2, -0.14, -0.08, -0.02], "600 K": [-0.44, -0.32, -0.2, -0.07], "900 K": [-0.68, -0.5, -0.33, -0.14]}, "conductivity_mass_in_electron_masses": {"300 K": [20, 20, 20, 21], "600 K": [28, 28, 28, 30], "900 K": [35, 35, 35, 36]}, "seebeck_mass_in_electron_masses": {"300 K": [10, 10, 10, 9.4], "600 K": [7.4, 7.4, 7.3, 7.0], "900 K": [6.7, 6.7, 6.7, 6.6]}, "highest_power_factor_over_relaxation_time_1e10_W_per_m_K2_s": {"300 K": 5.1, "600 K": 5.7, "900 K": 6.4}, "doping_at_that_power_factor_per_cm3": {"300 K": 1e+21, "600 K": 1e+21, "900 K": 1e+21}, "seebeck_coefficient_at_that_power_factor_microvolt_per_K": {"300 K": 197, "600 K": 245, "900 K": 286}, "gap_of_these_bands_eV": 5.71}, "structure": {"cell": {"a": 8.332, "c": 24.115}, "sites": [["Rb", "3a", 0, 0, 0], ["Rb", "3b", 0, 0, 0.5], ["Sn", "6c", 0, 0, 0.1493], ["Sn", "6c", 0, 0, 0.3443], ["P", "18f", 0.0017, 0.2894, 0.2505], ["O", "18f", 0.0299, 0.8265, 0.0955], ["O", "18f", 0.0392, 0.2174, 0.1965], ["O", "18f", 0.0743, 0.8557, 0.3964], ["O", "18f", 0.0896, 0.8593, 0.7042]], "relaxed_in": "r²SCAN", "starting_structure": "a measured one from the Crystallography Open Database"}, "ground_state": {"method": "r²SCAN", "program": "dft", "energy_above_hull_meV_per_atom": 0, "magnetic_order": "none"}, "notes_on_the_results": {"notes": ["The holes are so heavy that they may hop rather than move in bands, which the calculation assumes.", "The bands are r²SCAN's, corrected by a fit to HSE06's own levels at 34 k-points. Near the edges the fit misses a point that is left out of it by about 1 meV, on average.", "The bands have a gap of 5.71 eV, against a gap of 4.54 eV in r²SCAN with spin–orbit coupling.", "Within 0.3 eV of their top, the valence bands have maxima at the zone-boundary point k = (0, 0.5, 1) (one valley), at Γ (one valley, 0.01 eV lower), at Γ (one valley, shared by 2 bands, 0.12 eV lower), at the zone-boundary point k = (0, 0, 1.5) (one valley, shared by 3 bands, 0.19 eV lower) and further off at other points. Here k is in the reciprocal axes of the conventional cell. Valleys with a barrier of under 15 meV between them count as one. Where two bands cross, the interpolation can make the crossing look like a valley.", "The sums count the calculated bands' states within 1.2 eV of the band edges, with BoltzTraP2's limit on the Fermi function's argument (fd._FD_XMAX) set to 60. For the second set, our script finds the mean squared velocity at each energy in bins of 0.005 meV, on up to eight randomly shifted k-meshes.", "BoltzTraP2 interpolated the bands from 441 k-points that symmetry leaves distinct, and misses further points near the edges by about 1 meV. The crystal's lattice planes lie up to 8.0 Å apart, so each k-point near a band edge was put on a line of 16 across the zone, at right angles to those planes. As a check, the sums were repeated with lines of half as many, and with a Fourier series that is smoother from one line to the next, each time with other random shifts. That changes the given tables of Seebeck coefficients and conductivities by 3% or less, with a coefficient's size taken as at least 86 μV/K and at most 500.", "The highest power factor is sought among the dopings of 10¹⁷ to 10²¹ per cm³ that give the coefficient the carriers' own sign, and leave the Fermi level within 0.5 eV of the gap. At 300, 600 and 900 K it is still rising at one of those limits."]}, "run_times": {"this_property": ["r²SCAN+SOC single point with band energies, 5 runs (36 atoms, 25 k-points): from 20 s (bands at 4 k-points) to 90 s (bands at 59 k-points) on 16 vCPUs (Intel Xeon), summing to 3.5 min.", "Gaussian-process model of a hybrid's correction to the bands, 3 runs: 1 s each on 4 vCPUs (AMD EPYC), summing to 3 s.", "HSE06+SOC single point with band energies, 5 runs (36 atoms, 2×2×2 k-mesh, bands at 6 k-points, light settings): 79 s to 3.7 min each on 32 vCPUs, summing to 14 min.", "r²SCAN+SOC single point with band energies, 6 runs (36 atoms, 25 k-points): from 71 s to 6.8 min (both of those: bands at 64 k-points) on 16 vCPUs (Intel Xeon), summing to 20 min.", "BoltzTraP2, band interpolation and Boltzmann transport, 3 runs (36 atoms, 20 bands): from 19 s to 21 s (both of those: 441 irreducible k-points) on 4 vCPUs (AMD EPYC), summing to 60 s.", "BoltzTraP2, band interpolation and search for valleys (36 atoms, 20 bands, 62 irreducible k-points): 3 s on 4 vCPUs (AMD EPYC).", "Together these used 14 vCPU-hours."]}}